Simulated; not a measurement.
{"formula": "Ni3Pd4Cu", "space_group": "C2/m", "property": "magnetocrystalline anisotropy and orbital moments", "method": {"name": "r²SCAN with spin–orbit coupling, in the projected form, by second variation, summed by tetrahedra, without the spins' canting", "program": "dft", "known_error": "On 20 ferromagnetic metals in our tests, given their measured structures and orders, it had the measured easy direction for 16 and the anisotropy constant within a factor of two for 10, but another order can reverse its sign. r²SCAN has no unique form for spins that can tilt. On 60 random magnets with small cells, in the DFT code but with smearing, older PAW data and coarser k-meshes, the spin–orbit part in its multicollinear form, which we trust less, differed from the projected form's by a median of 21%, and had the other sign for 6."}, "notes": ["The anisotropy field is 2K/M, the magnetic hardness is √(K/μ₀M²), and the bound on the energy product is for a coercivity as large as that field.", "The anisotropy is for 0 K, and includes the dipolar energy. We haven't tested the orbital moments against measurements.", "An element's sites are numbered as they come in the structure.", "The remaining notes are on the crystal's structure and ground state.", "r²SCAN can give a metal moments that are too large, or that the real one lacks, and can choose the wrong order."], "values": {"anisotropy_constant_MJ_per_m3": 0.28, "anisotropy_energy_meV_per_magnetic_atom": 0.062, "easy_axis": "b", "hard_axis": "[1 0 0.16]", "direction_is_clear_of_the_k_point_error": true, "anisotropy_field_T": 1.6, "magnetic_hardness_parameter": 1.37, "bound_on_the_energy_product_kJ_per_m3": 38, "spin_magnetisation_T": 0.43, "orbital_moments_μB": {"spins along b": {"Ni1": 0.081, "Ni2": 0.079, "Pd1": 0.026, "Pd2": 0.024}, "spins along [103]": {"Ni1": 0.084, "Ni2": 0.079, "Pd1": 0.024, "Pd2": 0.026}}}, "structure": {"cell": {"a": 8.022, "b": 3.849, "c": 7.71, "beta": 118.48}, "sites": [["Ni", "2a", 0, 0, 0], ["Ni", "4i", 0.4995, 0, 0.7526], ["Pd", "4i", 0.2481, 0, 0.875], ["Pd", "4i", 0.2509, 0, 0.3745], ["Cu", "2c", 0, 0, 0.5]], "relaxed_in": "r²SCAN", "starting_structure": "a calculated one from the Alexandria database"}, "ground_state": {"method": "r²SCAN", "program": "dft", "energy_above_hull_meV_per_atom": 43, "magnetic_order": "ferromagnetic"}, "notes_on_the_results": {"notes": ["Spin–orbit coupling is added to the collinear state by second variation. In r²SCAN the spin moments within atomic spheres are Ni1 1.06, Ni2 1.04, Pd1 0.27, Pd2 0.24 μB.", "The easiest direction is b. Spins along [103] cost 0.062 meV per magnetic atom more, and along [1 0 0.16], the hardest, 0.153. The barrier between the first two is K = 0.283 MJ/m³, to within about 0.046 from the k-points and how they are summed.", "In meV per magnetic atom, the energy along [103] less that along b is made of +0.058 from spin–orbit coupling in second variation with smearing, +0.002 from removing the smearing and +0.001 from the dipolar fields between the atoms (without a sample's shape). Half the change in each element's spin–orbit energy is Ni −0.028, Pd +0.095, Cu +0.000. That splits what two elements cause together equally between them, and would add up to the first part if second order were exact.", "Orbital moments are means over a site's atoms, projected on orthogonalised (Löwdin) atomic orbitals, in second variation, and positive where parallel to the atom's spin.", "The dipolar part is summed over the spin density of the run without spin–orbit coupling. It leaves out each atom's field on itself, taking an atom to be all the points that lie nearest to it.", "In its projected form, r²SCAN sees the spin density only along the direction that is being tested, so a tilt of the spins away from that direction has no exchange field. Symmetry lets the spins cant when they lie along some of these directions. The projected form leaves out the energy of that canting, which can exceed the whole anisotropy, and reverse its sign.", "The finest k-mesh has 3,600 points. The directions' energies are summed on it by tetrahedra, which have no smearing but converge more slowly with the k-mesh. The density, the spin and orbital moments and the elements' shares have a Gaussian smearing of 0.1 eV. The PAW data and the cutoff, of 528 eV, are the defaults of the DFT code."]}, "run_times": {"this_property": ["r²SCAN single point (8 atoms, 450 k-points, spin-polarised): 44 s on 8 vCPUs (Intel Xeon).", "NumPy and SciPy, dipolar sum over the spin density: 3 s on 8 vCPUs (Intel Xeon).", "r²SCAN single point with force-theorem magnetic anisotropy, continued from the converged state (8 atoms, 450 k-points, 3,600-point k-mesh for the non-self-consistent bands, spin-polarised): 4.5 min on 8 vCPUs (Intel Xeon).", "Together these used 42 vCPU-minutes."]}}